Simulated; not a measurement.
{"formula": "Ti6ZnAl3", "space_group": "P2_1/m", "property": "Bader charges", "method": {"name": "r²SCAN, with Bader's analysis of the density", "program": "our DFT code", "known_error": "In our tests on over 100 crystals, our DFT code's and VASP's mean charges of an element differed by 0.01 e in the median, and by about 0.3 e at most, in perchlorates, where our DFT code's match a calculation with all the electrons."}, "notes": ["Sites are numbered by element in the order of the structure's list, and are given only where an element's atoms differ by 0.05 e or more.", "A Bader charge is not an oxidation state: in a salt it's usually smaller, and in an alloy it also counts how the atoms share the space.", "Our own script averages the atoms' charges, and gives any maximum of the density on a bond between two like atoms of a non-metal or metalloid to those atoms.", "Electrons between the atoms, as in an electride, count as an atom's unless the density has a maximum there.", "The remaining notes are on the crystal's structure and ground state.", "r²SCAN can give a metal moments that are too large, or that the real one lacks, and can choose the wrong order."], "structure": {"cell": {"a": 7.668, "b": 4.593, "c": 9.875, "beta": 110.49}, "sites": [["Ti", "2e", 0.0008, 0.25, 0.1676], ["Ti", "2e", 0.0049, 0.25, 0.6548], ["Ti", "2e", 0.2061, 0.25, 0.9628], ["Ti", "2e", 0.4076, 0.25, 0.769], ["Ti", "2e", 0.6071, 0.25, 0.566], ["Ti", "2e", 0.7935, 0.25, 0.3615], ["Zn", "2e", 0.5973, 0.25, 0.0648], ["Al", "2e", 0.2026, 0.25, 0.4675], ["Al", "2e", 0.3941, 0.25, 0.2658], ["Al", "2e", 0.806, 0.25, 0.8636]], "relaxed_in": "r²SCAN", "starting_structure": "a calculated one from the Alexandria database"}, "values": {"mean_charges_e": {"Ti": 0.61, "Zn": -0.94, "Al": -0.92}, "charges_of_unlike_sites_e": {"Ti1": 0.57, "Ti2": 0.48, "Ti3": 0.7, "Ti4": 0.7, "Ti5": 0.64, "Ti6": 0.6, "Al1": -1.12, "Al2": -0.8, "Al3": -0.83}, "mean_basin_volumes_Å3": {"Ti": 14.0, "Zn": 18.9, "Al": 20.1}}, "ground_state": {"method": "r²SCAN", "program": "our DFT code", "energy_above_hull_meV_per_atom": 28, "magnetic_order": "antiferromagnetic"}, "run_times": {"this_property": ["Our DFT code, r²SCAN single point with Bader charges (40 atoms, 144 k-points, spin-polarised): 7.2 min on 16 vCPUs (Intel Xeon)."]}}